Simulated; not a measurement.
{"property": "core-level binding energies and their shifts (XPS)", "surface": "bare amorphous Al₂O₃", "species": "GaMe3 (trimethylgallium), after a reaction on the surface. It is split into C2H6Ga (bonded to the surface's O) and CH3 (bonded to the surface's Al). Within the adsorbate 1 Ga–C bond opened. Within the slab 1 Al–O bond opened and 3 Al–O bonds formed.", "structure_from": "r²SCAN+rVV10 in our DFT code relaxed it, after a search with a learned potential. That search was for the whole adsorbate and met this product on the way, so other products may lie lower, and the barrier to it wasn't calculated. In that functional it lies at -2.38 eV from the clean slab and the free adsorbate.", "series": ["Core levels of the products of the adsorption of the compounds MMe3 on bare amorphous Al₂O₃, changing the central atom M", "Core levels of the products of the adsorption of GaMe3 on bare Al₂O₃, changing its form and face", "Core levels of the products of the adsorption of GaMe3 on amorphous Al₂O₃, changing how the surface is ended"], "slab": "The slab was cut from a glass that the learned potential PET-MAD-S 1.6 quenched from the melt, and that r²SCAN+rVV10 relaxed to zero stress. Its lower part is held, and carries three split water molecules. That potential placed the water, and annealed the slab, and r²SCAN+rVV10 then chose among several forms. Here its cell has 36 Al, 57 O, 15 H, Ga and 3 C in all, on 1.11 nm², which makes 0.90 of the added species per nm². This is one patch of 1.1 nm² of one glass, whose sites differ from each other and from other patches'.", "definition": "A binding energy is the energy that takes one electron out of that atom's core shell, with the other electrons relaxed and the nuclei held, as in the main line of an X-ray photoelectron spectrum (XPS). It counts from the clean face's vacuum level, with the substrate's own lines held where they are on the clean face, as spectra are aligned in practice. A measured spectrum counts from the sample's Fermi level, and so lies several eV lower, so it's the distances between the lines here, the substrate's included, that compare with one. A shift is this line less the other, so that a positive one is a higher binding energy. Its initial-state part is the change in the depth of the shell's Kohn–Sham level without a hole, and its final-state part is the rest, which is negative where the hole is better screened. Satellites, multiplets and vibrations are left out.", "method": "Plane-wave PAW DFT in VASP 6.6.1, in r²SCAN, HSE06 and PBEsol, all on that one structure, with a cutoff of 450 eV, real-space projectors, Gaussian smearing of 0.05 eV, the Γ point, and the Coulomb kernel cut off across the vacuum. The PAW files are Al_GW, O, H, Ga_d and C. Each energy is the difference of two self-consistent total energies, with and without the hole (ΔSCF). The hole is spherical and has no spin, and the rest of the core is frozen. The runs have no spin. The electron leaves the slab. Our own classical correction turns the thin slab, with a hole in every cell, into a thick solid with one hole. It treats the hole as a charge in a layered dielectric (after Komsa and Pasquarello, Phys. Rev. Lett. 110, 095505, 2013), whose permittivity is the slab's own answer to a field in r²SCAN. With a hole the bands' fillings are held, with few or no empty bands, so VASP's warnings of too few bands and of their order are expected. The energy is minimised until a step gains under 3 meV, or for at most 16 steps (twice, if those still gain over 30), in PBEsol from the ground state's orbitals, and then in each other functional from the last one's. That aims at the state which grows out of the ground state, though where the hole pulls an empty level down, electrons can drift into it. Charges are Bader's, from critic2, and count the hole's own. They're only a rough guide to a shift, since a hole makes its atom's basin swell, and the border between two atoms of one element moves easily. So a species' gain of Bader electrons overstates what the hole draws from the slab, most of all where its atom is bonded to the surface. A bond here is a distance within about 0.4 Å of the sum of two covalent radii.", "scale": "The calculation gives only differences, so each functional is made to match one measured line of each element, which no shift depends on: Ga 2p3/2 at 1116.4 eV from the Fermi level in gallium (as given by the X-Ray Data Booklet), with HSE06 made to match r²SCAN on GaMe3 gas instead; C 1s at 290.84 eV in CH4 gas (as given by Wang and Chong, 2025); O 1s at 539.9 eV in H2O gas (as given by Ozaki et al., 2016); Al 2p3/2 at 72.7 eV from the Fermi level in aluminium (as given by Preobrajenski et al., 2021), with HSE06 made to match r²SCAN on AlCl3 gas instead. ", "known_errors": "Our lab check was on OH, water and small molecules on oxides, half of them on TiO₂. r²SCAN missed 14 measured shifts between two lines of one element in one sample by 0.30 eV on average, or 11% of their mean size (HSE06 by 0.31 eV and PBEsol by 0.29 eV), and by 1.1 at most, and had the right sign in 14 of the 14 of 0.2 eV or more. It missed 4 distances between lines of unlike elements by 0.34 eV on average, or 0.16% (HSE06 by 0.26 eV and PBEsol by 0.53 eV), and by 0.5 at most. That met our own marks. It had no case like this one, with such a species on this sort of substrate, so these values' errors may be larger. The scale of Ga and Al is set in a metallic crystal, and carries over to other materials less well. On such scales r²SCAN's binding energies of gases were off from measurements by -0.1 to +0.1 eV for Sn, -1.2 to -0.3 eV for Ti, -1.1 to -0.3 eV for Cr, +0.3 to +0.4 eV for Fe and +0.2 to +0.9 eV for Co (at most 0.3%), and no other element was tested. A distance between such a line and another element's has that error too, and shifts between like compounds should be surer. On the molecules by which we chose the PAW files, r²SCAN's shifts differed on average from those of all-electron PySCF, whose whole core relaxes, by 0.04 eV for Ga (2%; 4 molecules; 0.29 eV in the final-state part alone), 0.05 eV for C (1%; 10 molecules; 0.03 eV in the final-state part alone), 0.03 eV for O (2%; 8 molecules; 0.05 eV in the final-state part alone) and 0.15 eV for Al (6%; 6 molecules; 0.09 eV in the final-state part alone). In tests on a few insulators and semiconductors, a line moved by 0.03 eV on average and 0.16 at most with the holes twice as far apart, at the same coverage (21 holes, in PBEsol); by 0.03 eV on average and 0.10 at most with a thicker slab (9 holes, in PBEsol); by 0.01 eV on average and 0.08 at most with a finer k-mesh (15 holes, in PBEsol); by 0.03 eV on average and 0.13 at most with a cutoff of 600 eV and exact projectors (9 holes, in r²SCAN). Between our thin slabs of one compound, the distance of the substrate's own lines from each other varies by up to about 0.4 eV (0.7 in SrTiO₃). No shift of a surface species from a free molecule was checked against measurements, and such a one also has the error of the face's vacuum level. The lines are for this coverage, and include the field of the species in the other cells. In three PBEsol tests outside metals, a quarter of the coverage moved a line by 0.14 to 0.37 eV, or 14 to 27% of the species' change to the vacuum level. A line also depends on its structure: bonds 0.02 Å shorter moved one molecule's Hf 4f by 0.22 eV.", "not_calculated": "The lines of 3 further sorts of atom in or beside the species.", "substrate": {"about": "Its own lines are of a hole on one atom near the clean slab's middle, which is only 4 Å under its outermost atoms, moved by their initial-state shifts to the mean of that element's atoms there.", "binding_energy_eV": {"Al 2p3/2": {"r²SCAN": 80.01, "HSE06": 79.96, "PBEsol": 79.77}, "O 1s": {"r²SCAN": 536.87, "HSE06": 536.83, "PBEsol": 536.89}}, "standard_deviation_of_those_atoms'_levels_in_r²SCAN_eV": {"Al": 0.31, "O": 0.49}, "electronic_permittivity_in_the_slab's_middle_in_r²SCAN": 2.8, "change_of_the_vacuum_level_from_the_clean_face's_in_r²SCAN_eV": -0.19}, "lines": [{"line": "Ga 2p3/2", "atom": "Ga1", "which_is": "Ga in C2H6Ga, bonded to 2 C, and to 2 O of the surface", "atoms_like_it_with_itself": 1, "bond_lengths_ang": {"C": [1.94, 1.95], "surface O": [1.92, 2.23]}, "height_over_the_clean_face's_outermost_heavy_atom_ang": 1.2, "binding_energy_eV": {"r²SCAN": 1122.9, "HSE06": 1122.94, "PBEsol": 1122.74}, "shifts": [{"from": "free GaMe3's Ga bonded to 3 C", "eV": {"r²SCAN": -0.26, "HSE06": -0.22, "PBEsol": -0.34}, "initial-state_part_in_r²SCAN_eV": 0.54, "final-state_part_in_r²SCAN_eV": -0.8}], "in_r²SCAN": {"bader_charge_without_and_with_the_hole_e": [1.44, 1.74], "species'_gain_of_bader_electrons_with_the_hole": 0.23, "correction_for_the_hole's_images_already_included_eV": 2.98}}, {"line": "C 1s", "atom": "C2", "which_is": "C in CH3, bonded to 3 H, and to Al of the surface", "atoms_like_it_with_itself": 1, "bond_lengths_ang": {"H": [1.09, 1.09, 1.1], "surface Al": [1.95]}, "height_over_the_clean_face's_outermost_heavy_atom_ang": 1.6, "binding_energy_eV": {"r²SCAN": 288.79, "HSE06": 288.84, "PBEsol": 288.89}, "shifts": [{"from": "free GaMe3's C bonded to 3 H and Ga", "eV": {"r²SCAN": -0.78, "HSE06": -0.75, "PBEsol": -0.79}, "initial-state_part_in_r²SCAN_eV": -0.14, "final-state_part_in_r²SCAN_eV": -0.64}], "in_r²SCAN": {"bader_charge_without_and_with_the_hole_e": [-0.67, -1.35], "species'_gain_of_bader_electrons_with_the_hole": 0.18, "correction_for_the_hole's_images_already_included_eV": 3.04}}, {"line": "C 1s", "atom": "C3", "which_is": "C in C2H6Ga, bonded to 3 H and Ga", "atoms_like_it_with_itself": 2, "bond_lengths_ang": {"H": [1.09, 1.09, 1.09], "Ga": [1.94]}, "height_over_the_clean_face's_outermost_heavy_atom_ang": 1.5, "binding_energy_eV": {"r²SCAN": 289.21, "HSE06": 289.23, "PBEsol": 289.26}, "shifts": [{"from": "free GaMe3's C bonded to 3 H and Ga", "eV": {"r²SCAN": -0.37, "HSE06": -0.36, "PBEsol": -0.41}, "initial-state_part_in_r²SCAN_eV": 0.58, "final-state_part_in_r²SCAN_eV": -0.95}], "in_r²SCAN": {"bader_charge_without_and_with_the_hole_e": [-0.45, -1.25], "species'_gain_of_bader_electrons_with_the_hole": 0.14, "correction_for_the_hole's_images_already_included_eV": 3.02}}, {"line": "O 1s", "atom": "O4", "which_is": "surface O bonded to 2 Al, and to Ga of the species", "atoms_like_it_with_itself": 1, "bond_lengths_ang": {"Al": [1.79, 1.83], "species Ga": [1.92]}, "height_over_the_clean_face's_outermost_heavy_atom_ang": -0.2, "binding_energy_eV": {"r²SCAN": 536.2, "HSE06": 536.19, "PBEsol": 536.3}, "shifts": [{"from": "the substrate's own line", "eV": {"r²SCAN": -0.67, "HSE06": -0.64, "PBEsol": -0.59}, "initial-state_part_in_r²SCAN_eV": -0.55, "final-state_part_in_r²SCAN_eV": -0.12}], "in_r²SCAN": {"bader_charge_without_and_with_the_hole_e": [-1.54, -0.89], "correction_for_the_hole's_images_already_included_eV": 2.81}}, {"line": "Al 2p3/2", "atom": "Al5", "which_is": "surface Al bonded to 3 O, and to C of the species", "atoms_like_it_with_itself": 1, "bond_lengths_ang": {"O": [1.72, 1.82, 1.83], "species C": [1.95]}, "height_over_the_clean_face's_outermost_heavy_atom_ang": -0.2, "binding_energy_eV": {"r²SCAN": 79.0, "HSE06": 78.95, "PBEsol": 78.87}, "shifts": [{"from": "the substrate's own line", "eV": {"r²SCAN": -1.01, "HSE06": -1.01, "PBEsol": -0.9}, "initial-state_part_in_r²SCAN_eV": -1.13, "final-state_part_in_r²SCAN_eV": 0.12}], "in_r²SCAN": {"bader_charge_without_and_with_the_hole_e": [2.42, 2.75], "correction_for_the_hole's_images_already_included_eV": 2.81}}, {"line": "O 1s", "atom": "O6", "which_is": "surface O bonded to 3 Al, and to Ga of the species", "atoms_like_it_with_itself": 1, "bond_lengths_ang": {"Al": [1.82, 1.88, 1.96], "species Ga": [2.23]}, "height_over_the_clean_face's_outermost_heavy_atom_ang": -0.5, "binding_energy_eV": {"r²SCAN": 536.56, "HSE06": 536.52, "PBEsol": 536.63}, "shifts": [{"from": "the substrate's own line", "eV": {"r²SCAN": -0.31, "HSE06": -0.3, "PBEsol": -0.26}, "initial-state_part_in_r²SCAN_eV": -0.04, "final-state_part_in_r²SCAN_eV": -0.27}], "in_r²SCAN": {"bader_charge_without_and_with_the_hole_e": [-1.63, -0.95], "correction_for_the_hole's_images_already_included_eV": 2.79}}, {"line": "O 1s", "atom": "O7", "which_is": "surface O bonded to 4 Al", "atoms_like_it_with_itself": 2, "bond_lengths_ang": {"Al": [1.83, 1.85, 1.97, 2.1]}, "height_over_the_clean_face's_outermost_heavy_atom_ang": -2.6, "binding_energy_eV": {"r²SCAN": 537.12, "HSE06": 537.08, "PBEsol": 537.15}, "shifts": [{"from": "the substrate's own line", "eV": {"r²SCAN": 0.24, "HSE06": 0.25, "PBEsol": 0.26}, "initial-state_part_in_r²SCAN_eV": 0.45, "final-state_part_in_r²SCAN_eV": -0.21}], "in_r²SCAN": {"bader_charge_without_and_with_the_hole_e": [-1.69, -0.98], "range_of_the_like_atoms'_initial-state_shifts_from_this_one_eV": [0.0, 0.19], "correction_for_the_hole's_images_already_included_eV": 2.61}}], "agreement_of_the_functionals": {"shifts_whose_sign_they_agree_on": 7, "shifts_whose_sign_they_disagree_on": 0, "their_mean_span": "0.07 eV, or 13% of the shifts' mean size"}, "clean_face's_top_atoms'_binding_energies_in_r²SCAN_eV": ["O bonded to 3 Al, 0.7 Å deep: 536.45", "O bonded to 3 Al, 1.3 Å deep: 537.56", "Al bonded to 4 O, 1.8 Å deep: 80.06", "O bonded to 2 Al, 1.2 Å deep: 535.84", "O bonded to 2 Al, 0.9 Å deep: 536.95", "Al bonded to 5 O, 0.9 Å deep: 79.80", "Al bonded to 5 O, 2.2 Å deep: 80.39", "Al bonded to 3 O, 0.5 Å deep: 79.98"], "structure": {"about": "In Å, with z along the outward normal. The atoms with lines are numbered, and the rest of the species and the slab's nearest atoms follow.", "cell_ang": [[10.363, 0.0, 0.0], [-0.074, 10.699, 0.0], [0.0, 0.0, 24.0]], "atoms": ["Ga1 0.00 0.00 0.00", "C2 0.58 -3.28 0.41", "C3 1.91 0.02 0.35", "O4 -0.52 1.28 -1.34", "Al5 -0.09 -2.94 -1.39", "O6 -0.70 -1.26 -1.70", "O7 -0.80 0.46 -3.71", "C -1.58 -0.28 1.12", "H -1.63 0.48 1.90", "H -1.54 -1.26 1.60", "H -2.51 -0.24 0.55", "H 1.08 -2.47 0.94", "H 1.30 -4.10 0.35", "H -0.23 -3.64 1.04", "H 2.42 -0.79 -0.17", "H 2.33 0.98 0.02", "H 2.11 -0.09 1.42", "O -0.94 -4.30 -2.01", "Al 0.72 1.45 -2.63", "Al -0.46 0.54 -5.51", "O 1.05 -2.71 -2.81", "Al -1.77 0.23 -2.15", "Al 0.22 -1.20 -3.43", "O 1.08 1.93 -4.62", "O 0.66 -0.93 -5.30", "O 1.53 -0.10 -2.73", "O -2.89 -9.06 -2.41", "O -1.63 -2.26 -4.03", "O -3.31 -0.77 -2.34", "O -2.10 0.08 -6.13", "O 1.94 2.59 -2.23", "O 4.02 -1.52 -2.42", "Al 3.26 -0.09 -2.90", "Al -2.42 -7.76 -3.42", "Al 1.66 -4.02 -3.73", "O -0.75 -7.03 -3.43", "O 4.42 1.27 -2.39", "Al -3.30 -2.16 -3.44", "Al -1.55 -5.42 -3.06", "O -0.36 1.68 -6.89", "O -4.18 0.56 -4.60"]}, "run_times": ["the ground state of a slab in VASP, in PBEsol and then r²SCAN and then HSE06, with its answer to a field (112 atoms): 794 s on 16 vCPUs (AMD EPYC).", "a core hole of a slab in VASP, in PBEsol and then r²SCAN and then HSE06, 7 runs (112 atoms): 395 to 794 s each on 16 vCPUs (AMD EPYC, Intel Xeon)."]}